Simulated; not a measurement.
{"formula": "MnGaAl", "space_group": "P4_2/mmc", "property": "surface energy and work function", "of": {"face": "(1 0 0)", "terminations": ["Mn2GaAl, with GaAl at 2.15 Å beneath it as cut", "GaAl, with Mn2GaAl at 2.15 Å beneath it as cut"]}, "method": {"name": "r²SCAN on a slab", "program": "dft", "known_error": "In our r²SCAN tests on four faces of Fe and Ni, work functions were 0.25 to 1.0 eV too low, and Fe's mean surface energy matched measurement; other magnets' are untested."}, "notes": ["The slab was started in the crystal's magnetic order, and no other was tried at the face.", "The surface stress is rough: in our test on one face of a metal, it went from 0.8 to 1.9 N/m with the mesh and the thickness.", "The moments are sizes, for each element's outermost atoms, however deep those lie. Each is within a sphere whose radius is about 0.4 of its atom's shortest bond, so a change in that bond at the face changes the value by that alone.", "The cut breaks 17.6 Ga–Al (3.04 Å), 8.8 Mn–Al (2.52 Å) and 8.8 Mn–Ga (2.52 Å) bonds per nm², for the two new faces together.", "The slab's two sides differ, so its energy and stress are their means, and any pair of numbers is in the order of the terminations.", "The slab is bare and stoichiometric. A learned potential (PET-OMat) chose its cut and starting positions, from which r²SCAN relaxed it, with its middle held. A reconstruction may have been missed, and no other thickness was tried.", "The remaining notes are on the crystal's structure and ground state.", "r²SCAN can give a metal moments that are too large, or that the real one lacks, and can choose the wrong order."], "values": {"mean_surface_energy_J_per_m2": 1.43, "work_function_eV": [4.46, 4.55], "mean_tensile_surface_stress_averaged_over_directions_N_per_m": -0.3, "outer_atoms_move_out_from_slab_middle_A": [{"Mn": 0.03, "Ga": 0.24, "Al": 0.28}, {"Ga": -0.05, "Al": -0.04}], "moment_within_spheres_of_topmost_atoms_μB": [{"Mn": 3.46}, {"Mn": 2.21}], "their_moment_within_spheres_in_the_crystal_μB": [{"Mn": 2.42}, {"Mn": 2.42}]}, "structure": {"cell": {"a": 4.305, "c": 5.275}, "sites": [["Mn", "2e", 0, 0, 0.25], ["Ga", "2c", 0, 0.5, 0], ["Al", "2d", 0, 0.5, 0.5]], "relaxed_in": "r²SCAN", "starting_structure": "a calculated one from the Alexandria database", "slab": {"atoms": 36, "thickness_A": 12.9, "surface_cell": {"a": 5.27, "b": 8.61, "gamma": 90.0}}}, "ground_state": {"method": "r²SCAN", "program": "dft", "energy_above_hull_meV_per_atom": 61, "magnetic_order": "antiferromagnetic"}, "notes_on_the_results": {"notes": ["Another cut of this face gives 1.46 J/m²."]}, "run_times": {"this_property": ["The learned potential PET-OMat, first guess at the structure, which DFT may not use (12 atoms): 10 s on 4 vCPUs (AMD EPYC).", "The learned potential PET-OMat, screening and relaxations of candidate slabs, 3 runs (at most 96 atoms): from 36 s (1 face) to 2.9 min (13 faces) on 16 vCPUs, summing to 5.0 min.", "r²SCAN relaxation in a fixed cell, 7 runs (spin-polarised, cell with vacuum): from 61 s (24 atoms, 36 k-points, 5 steps) to 44 min (96 atoms, 15 k-points, 14 steps) on 16 vCPUs (Intel Xeon), summing to 57 min.", "r²SCAN single point, 11 runs (spin-polarised): from 19 s (24 atoms, 81 k-points, cell with vacuum) to 17 min (96 atoms, 28 k-points, cell with vacuum) on 16 vCPUs, summing to 29 min.", "Together these used 24 vCPU-hours.", "These runs were for 7 cuts of its faces together."]}}